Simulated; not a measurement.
{"property": "capture of carriers at a defect's level", "host": "Hf₀.₅Zr₀.₅O₂ in hafnia's polar orthorhombic form, with Hf and Zr in alternate (001) planes", "formula": "HfZrO4", "space_group": "Pc", "defect": "Ta on a site of Hf next to a vacancy of O", "symbol": "Ta_Hf–v_O", "level": "(+3/+2)", "lies_on": "site 3 of O's 4 kinds (2 Hf and 2 Zr at a mean 2.19 Å in the crystal)", "series": ["Capture at the levels of Ta_Hf–v_O in Hf₀.₅Zr₀.₅O₂ in hafnia's polar orthorhombic form, with Hf and Zr in alternate (001) planes", "Capture at the (+3/+2) level of Ta_Hf in Hf₀.₅Zr₀.₅O₂ in hafnia's polar orthorhombic form, with Hf and Zr in alternate (001) planes, alone and with a neighbouring defect", "Capture at the (+3/+2) level of v_O in Hf₀.₅Zr₀.₅O₂ in hafnia's polar orthorhombic form, with Hf and Zr in alternate (001) planes, alone and with a neighbouring defect"], "method": "Every value is calculated by DFT, and not measured, in our plane-wave PAW DFT code. Each is under its method's name: the screened hybrid HSE06; DD-r²SCAN, which is r²SCAN with a share of 1/ε∞ = 0.205 of unscreened exact exchange; the middle-range hybrid HISS; or plain r²SCAN, whose gap is too narrow. The cell has 144 sites, on r²SCAN's lattice, with one mean-value k-point and smooth cutoffs centred on 510 eV (HSE06 and HISS) and 540 eV (DD-r²SCAN and r²SCAN). Each charge's start came from a search of many sites, shapes and spins in r²SCAN and HSE06, on an earlier build. HSE06 relaxed those starts. To find two states that a downhill path joins, one charge's structure is then given the other charge and relaxed. Each method relaxed both states at those spins, and followed each along the line through the minima, with closed shells kept unpolarised. Lower electronic states were searched for at both minima's structures, and not at the other points. The points take a looser SCF tolerance than the default, which moved a test's energy by under 0.2 meV. Where the carrier leaves its orbital on the defect, the difference of the two curves is extended as a straight line. Levels have Kumagai and Oba's correction (Phys. Rev. B 89, 195205), and count from that method's own band edges. The ions beyond the cell are added, as a second vibration that a point charge displaces, to the relaxation energies, Huang–Rhys factors, light, barriers and cross-sections. Cross-sections follow Alkauskas, Yan and Van de Walle (Phys. Rev. B 90, 075202), on each method's anharmonic curves. All take HSE06's electron–phonon coupling with the bands within 26 meV of the edge, uncorrected for the cell's charge, and a point charge's Sommerfeld factor at HSE06's harmonic mean mass. That analysis is by our own code. There is no spin–orbit coupling, dispersion term, vibrational entropy or narrowing of the gap by vibrations.", "lab_check": {"result": "This kind missed most of the marks that were set before it was compared with measurements. Only its levels passed. The figures are HSE06's, mostly for Si, Ge and GaN, and no gate oxide or silicon nitride was checked.", "levels": "Passed in HSE06 and DD-r²SCAN, and missed in the other two. 55 of 57 were found, and missed by 0.13 eV on average (10% of the gap), and by up to 0.67. DD-r²SCAN's missed by 0.13, HISS's by 0.18 and r²SCAN's by 0.28. Differences within a host missed by 0.14 eV, which is 90% of their mean size, though those over 0.2 eV had the right sign in 93% of pairs. The only three in oxides (Ga₂O₃ and ZnO) were all about 0.4 eV too shallow (34 to 71% of their depth). HSE06's gaps of GaN and AlN are 8% too narrow, and the other hybrids' 5 to 16% too wide. Oxides' gaps may be further off.", "relaxation_energies": "Missed. 20 were too large by 0.17 eV on average (53% of the measured mean), as an offset and not a factor, and the other hybrids' were larger still. In GaN about 0.07 eV of that comes from how the measured ones are defined. Changes within a host were good to 28%, and those over 0.1 eV had the right sign in 96% of pairs. Ten phonon energies were 37% too low, largely as they leave out the ions beyond the cell.", "light": "Missed. All 16 energies were too low, by 0.45 eV on average (17%; DD-r²SCAN's missed by 12% and HISS's by 11%) and by up to 1.3 in ZnO, though changes over 0.2 eV within a host all had the right sign. Ten widths in GaN were within 11% on average, but their order was unreliable.", "cross_sections": "Missed badly. 30 of 44 got a value. The 16 that release under three times their relaxation energy were off by a median factor of 10, and by up to 10⁵. The other 14 were off by a median factor of about 6,000, and by up to 10¹⁰ or more, nearly all too low, as were all 7 at attractive centres.", "barriers": "Missed. The cross-sections' own had a value for only 11, which missed by 0.02 eV on average, or as much as their size. Of the 16 classical barriers on the curves, 8 were under 0.1 eV, and the rest were 0.12 to 2.3 eV. So a high barrier or a small cross-section here doesn't show that the real capture is slow."}, "known_error": "A random sample, of 69 levels of 25 defects, was repeated in HSE06 in a cell about twice as large, at one k-point. In gaps over 2 eV the levels moved by 0.3% of the gap on average, the relaxation energies by 1.5% of their mean and the barriers by 5% of theirs. In narrower gaps those were 1.3%, 7% and 27%, the last mostly in a few cases. Cross-sections typically moved under twofold, but at worst by over 10⁵ (in Ge). By the later, fuller set of those repeats, about one in nine distances between the minima, and one in seven Huang–Rhys factors, moved by 10% or more. Searching 26 crossings in all coordinates changed their barriers by about 20% of their mean, and lowered 5 by over 0.1 eV. In a small cell, VASP's HSE06 repeated 172 sums of the two relaxation energies to 0.3% of their mean in the wider gaps, and to 0.5% in the narrower. In one more it ended in another electronic state, and was 55% higher. A barrier that rests on an extended curve is rough. Searching 61 defects again, with three times the random moves, found a lower state at 7 of their 183 stable charges (4%).", "definitions": "Q is the mass-weighted distance along the straight line from the higher charge's minimum (x = 0) to the lower's (x = 1). A charge's relaxation energy is its energy at the other's structure above its own minimum. Its phonon energy is from the cell's curvature along Q about that minimum, and its Huang–Rhys factor counts the phonons in its relaxation. A barrier on the curves is the least classical energy at which the two states meet, with the carrier at its band's edge. Tunnelling or a crossing off the line can make a real activation energy far lower, and a repulsive centre's field adds to it. Marcus's is (released − λ)²/4λ, for the mean relaxation energy λ, where the two are within twofold. A capture is inverted if it releases more than the final charge's relaxation energy. Light's energies are vertical ones, between the level and that band's edge. They're given where they lie in the gap and both charges keep the carrier on the defect, and don't show that it glows. A width is at half height, for a Gaussian. It takes one vibration along the line for all those in the cell, and so is narrower than they would give wherever soft and stiff ones both take part. A cross-section is for direct capture by many phonons alone, into one final structure, and is the coefficient over √(3kT/m), with the density-of-states mass. It leaves out capture through excited or hydrogen-like states, other vibrations, Auger capture and light, so a real one can be far larger. The carrier is taken to be in its band, though many oxides trap holes by themselves. A host's atom between the sites, with an empty site beside it, has sometimes just swung aside by about 1 Å, with its bonds whole. A small v is a vacancy.", "notes_with_values_in_HSE06_unless_they_name_another_method": ["In this host HSE06 traps a hole with no defect, about 0.35 eV from its band's edge. So a defect binds one only by as much as its level is deeper than that.", "Some of these results are doubtful; see the notes after them."], "band_gap_eV": {"HSE06": 5.62, "DD-r²SCAN": 6.33, "HISS": 6.49, "r²SCAN": 4.47}, "level_above_valence_band_eV": {"HSE06": 3.66, "DD-r²SCAN": 4.0, "HISS": 4.31, "r²SCAN": 2.82}, "distance_between_the_minima_u½Å": {"HSE06": 4.5, "DD-r²SCAN": 4.36, "HISS": 4.44, "r²SCAN": 4.18}, "longest_move_of_an_atom_Å": {"HSE06": 0.27, "DD-r²SCAN": 0.26, "HISS": 0.26, "r²SCAN": 0.24}, "part_of_each_relaxation_energy_from_ions_beyond_the_cell_eV": 0.29, "states": [{"charge": 3, "net_spin_μB": 0, "structure_in_HSE06": "One Ta lies on a 7-fold site of Hf, with 6 O at 1.89 to 2.17 Å. A 4-fold site of O is empty, 2.46 Å from the Ta. Of the host's other atoms, these have drawn together: Hf–O from 3.28 to 2.68 Å.", "relaxation_energy_eV": {"HSE06": 1.3, "DD-r²SCAN": 1.34, "HISS": 1.41, "r²SCAN": 1.21}, "phonon_energy_meV": {"HSE06": 20, "DD-r²SCAN": 21, "HISS": 22, "r²SCAN": 21}, "Huang_Rhys_factor": {"HSE06": 53.0, "DD-r²SCAN": 53.0, "HISS": 55.0, "r²SCAN": 48.0}}, {"charge": 2, "net_spin_μB": 1, "structure_in_HSE06": "One Ta lies on a 7-fold site of Hf, with 6 O at 1.89 to 2.18 Å. A 4-fold site of O is empty, 2.43 Å from the Ta.", "relaxation_energy_eV": {"HSE06": 1.29, "DD-r²SCAN": 1.35, "HISS": 1.41, "r²SCAN": 1.17}, "phonon_energy_meV": {"HSE06": 23, "DD-r²SCAN": 24, "HISS": 24, "r²SCAN": 23}, "Huang_Rhys_factor": {"HSE06": 48.0, "DD-r²SCAN": 48.0, "HISS": 50.0, "r²SCAN": 42.0}}], "electron_capture": {"reaction": "Ta_Hf–v_O(+3) + e⁻ → Ta_Hf–v_O(+2)", "centre": "attractive", "energy_released_eV": {"HSE06": 1.96, "DD-r²SCAN": 2.33, "HISS": 2.19, "r²SCAN": 1.65}, "barrier_rests_on_an_extended_curve_in": "HSE06, DD-r²SCAN, HISS and r²SCAN", "barrier_on_the_curves_eV": {"r²SCAN": 0.07}, "Marcus's_barrier_eV": {"HSE06": 0.09, "DD-r²SCAN": 0.18, "HISS": 0.11, "r²SCAN": 0.04}, "emitted_light_eV": {"HSE06": 0.67, "DD-r²SCAN": 0.98, "HISS": 0.77, "r²SCAN": 0.48}, "its_width_at_0_K_eV": {"HSE06": 0.46, "DD-r²SCAN": 0.47, "HISS": 0.48}, "absorbed_light_that_frees_the_carrier_eV": {"HSE06": 3.26, "DD-r²SCAN": 3.67, "HISS": 3.6, "r²SCAN": 2.86}, "doubts_on_the_cross_section": "An attractive centre often captures much faster through its hydrogen-like states. A value over 2.4e-14 cm² passes what s-wave scattering allows at 300 K, so it only shows that the capture is very fast.", "direct_multiphonon_cross_section_at_300_K_cm²": {"HSE06": 9.7e-15, "DD-r²SCAN": 5.4e-16, "HISS": 5.2e-15, "r²SCAN": 3.1e-14}, "its_range_among_the_hybrids_in_decades": 1.3, "in_HSE06": {"coupling_eV_per_u½Å": 0.011, "coupling_taken_at": "Ta_Hf–v_O(+2)", "Sommerfeld_factor_at_300_K": 28.0, "coefficient_at_300_K_cm³_per_s": 8.4e-08, "cross_section_cm²": {"150 K": 7.8e-15, "450 K": 1.2e-14}, "its_activation_energy_near_300_K_eV": 0.02}}, "hole_capture": {"reaction": "Ta_Hf–v_O(+2) + h⁺ → Ta_Hf–v_O(+3)", "centre": "repulsive", "energy_released_eV": {"HSE06": 3.66, "DD-r²SCAN": 4.0, "HISS": 4.31, "r²SCAN": 2.82}, "Marcus's_barrier_eV": {"HSE06": 1.08, "DD-r²SCAN": 1.31, "HISS": 1.48, "r²SCAN": 0.56}, "emitted_light_eV": {"HSE06": 2.36, "DD-r²SCAN": 2.66, "HISS": 2.89, "r²SCAN": 1.6}, "its_width_at_0_K_eV": {"HSE06": 0.49, "DD-r²SCAN": 0.5, "HISS": 0.51, "r²SCAN": 0.48}, "absorbed_light_that_frees_the_carrier_eV": {"HSE06": 4.95, "DD-r²SCAN": 5.35, "HISS": 5.72, "r²SCAN": 3.98}, "direct_multiphonon_cross_section_at_300_K_cm²": {"HSE06": "under 1e-24", "DD-r²SCAN": "under 1e-24", "HISS": "under 1e-24", "r²SCAN": "under 1e-24"}, "in_HSE06": {"coupling_eV_per_u½Å": 0.0094, "coupling_taken_at": "Ta_Hf–v_O(+3)", "Sommerfeld_factor_at_300_K": 0.00048}}, "agreement_between_methods": {"the_level_lies": {"in the gap's upper half": "HSE06, DD-r²SCAN, HISS and r²SCAN"}, "the_lower_barrier_on_the_curves_is": {"the electron's": "HSE06, DD-r²SCAN, HISS and r²SCAN"}, "the_electron's_capture_is": {"inverted": "HSE06, DD-r²SCAN, HISS and r²SCAN"}, "the_hole's_capture_is": {"inverted": "HSE06, DD-r²SCAN, HISS and r²SCAN"}, "range_of_λ_among_the_hybrids_as_percent_of_its_mean": 9}, "atoms_in_HSE06": {"orbital_that_takes_the_carrier": "By Löwdin's projections at x = 0.5 and one k-point, which can make like atoms differ, it has 24% on Hf1 (mostly d), 24% on Zr1 (mostly d), 16% on Zr2 (mostly d) and 8% on Ta1 (mostly d), and 4% on the half of the atoms that is furthest from the defect.", "bonds_and_near_distances_that_change_most_Å_from_+3_to_+2": ["Hf1–O12 2.680 → 3.138", "Hf1–Zr1 3.880 → 3.566", "Hf1–Zr2 3.732 → 3.488", "Hf1–Ta1 3.980 → 3.774", "Zr2–O11 2.862 → 3.040", "Hf2–O3 2.734 → 2.615", "Zr4–O4 2.604 → 2.500", "Zr3–O4 2.334 → 2.242", "Hf1–O10 2.017 → 2.107"], "shortest_distances_between_a_vacancy's_neighbours_Å": ["Hf–Zr 3.73 → 3.49 (3.43 in the perfect crystal)", "Hf–Zr 3.88 → 3.57 (3.48 in the perfect crystal)", "Zr–Ta 3.77 → 3.69 (3.48 in the perfect crystal)", "Zr–Zr 3.82 → 3.65 (3.54 in the perfect crystal)", "Hf–Ta 3.98 → 3.77 (3.53 in the perfect crystal)", "Zr–Ta 4.19 → 4.09 (3.90 in the perfect crystal)"], "columns": "atom | place at x = 0, in Å from the defect's middle | move to x = 1, in Å | moments at x = 0 and 1, in μB | Bader charges likewise", "nearest_atoms": ["Ta1 | 0.84 0.56 0.69 | 0.00 -0.03 -0.03 | 0.00 0.07 | 3.09 3.06", "O1 | -0.18 1.88 -0.20 | 0.02 0.02 0.02 | 0.00 0.02 | -1.32 -1.33", "O2 | 1.29 1.44 2.38 | -0.01 -0.01 -0.03 | 0.00 0.00 | -1.33 -1.33", "O3 | 1.41 -0.69 -0.69 | 0.10 -0.06 0.02 | 0.00 0.02 | -1.34 -1.36", "O4 | -0.60 -0.58 1.46 | 0.03 0.03 0.14 | 0.00 0.03 | -1.38 -1.40", "O5 | 2.48 1.45 -0.07 | 0.00 -0.01 -0.01 | 0.00 0.00 | -1.35 -1.35", "O6 | 2.04 -0.86 1.81 | 0.00 -0.01 0.01 | 0.00 0.00 | -1.39 -1.38", "Zr1 | -2.34 0.53 -2.03 | 0.07 -0.07 0.04 | 0.00 0.23 | 2.71 2.57", "O7 | -0.65 -0.56 -2.98 | 0.01 0.01 -0.12 | 0.00 0.02 | -1.40 -1.41", "Zr2 | 0.45 -2.08 -1.97 | -0.04 0.06 0.01 | 0.00 0.16 | 2.72 2.65", "O8 | -0.30 -2.83 -0.18 | 0.10 -0.06 0.02 | 0.00 0.03 | -1.38 -1.40", "Hf1 | -2.08 -2.14 0.77 | 0.11 0.16 -0.18 | 0.00 0.25 | 2.77 2.49", "O9 | -3.31 -0.96 -0.68 | -0.13 0.01 0.00 | 0.00 0.03 | -1.41 -1.42", "Zr3 | 0.45 -1.91 3.07 | -0.03 -0.01 0.00 | 0.00 0.01 | 2.76 2.75", "Hf2 | 3.40 -2.00 0.64 | 0.00 0.01 -0.01 | 0.00 0.00 | 2.79 2.78", "Zr4 | -2.27 0.51 3.14 | 0.00 -0.04 -0.01 | 0.00 0.00 | 2.75 2.75", "O10 | -1.33 -2.93 2.47 | -0.04 0.03 -0.08 | 0.00 0.01 | -1.36 -1.36", "O11 | 2.33 -3.45 -0.30 | 0.07 -0.07 0.07 | 0.00 0.00 | -1.39 -1.38", "O12 | -3.87 -3.50 2.23 | -0.12 -0.11 0.13 | 0.00 0.00 | -1.39 -1.37"]}, "curves_in_HSE06": {"columns": "x | Q in u½Å | the cell's energy in eV above its own minimum, of Ta_Hf–v_O(+3) | of Ta_Hf–v_O(+2). Brackets mark a point that the curve leaves out, as one charge's electrons are changing their state there or before it, and a dash one that wasn't obtained.", "points": ["-1.47 | -6.61 | 2.659 | –", "-1.13 | -5.06 | 1.436 | –", "-0.76 | -3.42 | 0.619 | –", "-0.37 | -1.68 | 0.144 | (1.577)", "0.00 | 0.00 | 0.000 | 1.003", "0.25 | 1.12 | 0.062 | 0.606", "0.50 | 2.25 | 0.250 | 0.285", "0.75 | 3.37 | 0.566 | 0.075", "1.00 | 4.50 | 1.017 | 0.000", "1.35 | 6.05 | 1.875 | 0.157", "1.67 | 7.51 | 2.945 | 0.615", "2.00 | 8.99 | 4.293 | 1.412", "2.34 | 10.50 | 5.970 | 2.610"]}, "host_crystal": {"primitive_cell_Å": ["0.0000 5.0511 0.0000", "-0.0077 0.0000 5.0781", "5.2654 0.0000 -0.0080"], "supercell_matrix": [[-2, 1, -1], [1, -2, -1], [-1, -2, 1]], "nearest_image_Å": 12.5, "means_over_directions_in_r²SCAN": {"optical_permittivity": 4.88, "static_permittivity": 23.6, "mean_longitudinal_optical_phonon_meV": 83}, "masses_of_one_band_and_valley_in_HSE06": {"electron": {"density_of_states": 1.8, "harmonic_mean": 1.8}, "hole": {"density_of_states": 2.5, "harmonic_mean": 1.7}}}, "notes_on_the_results": {"notes_with_values_in_HSE06_unless_they_name_another_method": ["Ta_Hf–v_O(+2) is never the lowest charge (a negative U), by at least 0.09 eV: +3 and +1 are equal at 3.57 eV from the valence band's edge."]}, "run_times": ["HSE06 relaxation and search for lower electronic states in our DFT code, 3 runs (143 atoms): 29 to 33 s each on one H100.", "HSE06 in our DFT code: both charges' relaxations, the points of both curves, and the searches for lower electronic states (143 atoms): 214 s on one H100.", "HSE06 relaxation of the perfect supercell, and band edges in the primitive cell, in our DFT code (144 atoms): 24 s on one H200.", "HSE06 electron–phonon couplings with the band edges in our DFT code (143 atoms): 151 s on one H100.", "DD-r²SCAN in our DFT code: both charges' relaxations, the points of both curves, and the searches for lower electronic states (143 atoms): 274 s on one H100.", "DD-r²SCAN relaxation of the perfect supercell, and band edges in the primitive cell, in our DFT code (144 atoms): 24 s on one H200.", "HISS in our DFT code: both charges' relaxations, the points of both curves, and the searches for lower electronic states (143 atoms): 263 s on one H100.", "HISS relaxation of the perfect supercell, and band edges in the primitive cell, in our DFT code (144 atoms): 34 s on one H200.", "r²SCAN in our DFT code: both charges' relaxations, the points of both curves, and the searches for lower electronic states (143 atoms): 932 s on 32 vCPUs (AMD EPYC 9755).", "r²SCAN relaxation of the perfect supercell, and band edges in the primitive cell, in our DFT code (144 atoms): 17 s on 32 vCPUs (AMD EPYC)."]}